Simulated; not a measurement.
{"fragment": "Ti(C2H4)I3", "formula": "TiC2H4I3", "face": "γ-TiAl(110)", "about": "Part of a network of reactions for the thermal atomic layer deposition of TiAl on itself. The slab was cut from the crystal at rev-vdW-DF2's lattice (a = 2.808, c = 4.064 Å), and is 8.4 Å thick, with its lowest 57% of atoms held and Al outermost. Its indices are those of the usual four-atom cell, whose a is √2 times that one. In rev-vdW-DF2 it had the lowest surface energy, by only 1 to 3%, of 8 endings of 5 low-index faces that aren't polar, each in its smallest cell, at chemical potentials midway between those of the film's equilibria with its two neighbouring solids. In rev-vdW-DF2's tests of this slab with Cl, CO and an adatom, a finer k-mesh than the energies' moved an energy of adsorption by up to 0.02 eV (1.3%), a wider cell (where the site was the same) by 0.02 eV (1.4%), and more held layers by 0.09 eV (6.0%), where the percentages are of those energies' mean size. The film is taken to be this form of the crystal, though it may grow in another, or be amorphous. The clean slab has no moment in rev-vdW-DF2, but r²SCAN+rVV10 has a magnetic state that is 5 meV an atom lower, which isn't used.", "method": "Plane-wave PAW DFT. rev-vdW-DF2 made the structures and vibrations, from starts that learned potentials proposed, and r²SCAN+rVV10, optB88-vdW and RPBE are single points on those structures. optB88-vdW is close kin to rev-vdW-DF2, so their agreement shows little, and RPBE has no dispersion, so it binds large fragments too weakly. A star marks what is adsorbed. Each fragment is alone in its cell on a clean face, where a film that grows is crowded and rough. Energies are electronic, with no zero-point energy unless they say so. The slab is Al48Ti36, with its lowest 48 atoms held, in a cell of 1.37 nm² by 25 Å, with a dipole correction. Its k-mesh is 2×2 shifted for structures and 3×3 for energies, which are extrapolated from a Gaussian smearing of 0.2 eV. Each energy had a search for lower electronic states. rev-vdW-DF2's also tested for a magnet, and the other methods have spin only where it found one. Free molecules and solids were relaxed in rev-vdW-DF2 too, in cells and meshes of their own, and each method has one cutoff for them and the slab. Atoms count as bonded within 1.22 times the sum of their covalent radii plus 0.1 Å, and hollows of different stacking aren't told apart. Wavenumbers are with the slab held still, so by the reduced mass the stretch of a bond to one of its atoms is too low, by up to about half where that atom is much the lighter.", "search": "The learned potential PET-MAD relaxed 112 starts, which were made by docking it at random sites. It then tried 96 changes to the lowest. Another learned potential relaxed 144 more starts. DFT relaxed 4 of the proposed structures.", "known_errors": ["Against 9 binding energies of H, O and small molecules on Ru, Rh and Ir, derived from measurements, the mean absolute error was 0.33 eV (29% of the mean size) in rev-vdW-DF2, 0.49 (43%) in r²SCAN+rVV10, 0.33 (29%) in optB88-vdW and 0.29 (25%) in RPBE. In rev-vdW-DF2, all of them were too strong. RPBE's error is mostly that of NH₃ and two alkanes, which it binds too weakly or not at all. In rev-vdW-DF2, 7 differences between them of over 0.2 eV (0.61 on average) were 25% off, and 100% had the right sign. So rev-vdW-DF2 missed our pass mark (0.2 eV and 25%, with differences under 50% off and 85% right in sign). Trends between faces are barely tested. No measured case had a halogen, a precursor or a large ligand, or was on Mo or a compound.", "In all 26 whole reactions that were checked against tabulated enthalpies (of metal halides, carbonyls and RuO₄), all four methods put the way from the gaseous precursor to the film too far uphill, by a mean 1.6 to 1.9 eV a molecule (47% to 57% of the mean size). Their spread doesn't show this error, and how it's shared among the steps is unknown.", "A random 75 early fragments were searched again, about three times as hard and from another seed. In rev-vdW-DF2 that found a state over 0.1 eV lower (3% of a mean formation energy) in 6 of them, by at most 0.8 eV. The larger ones among them had had about 50 to 65 starts on PET-MAD, where later ones have 112."], "first_starts_that_became_something_else_on_PET-MAD": {"Ti(C2H4)I2* + I*": 40, "TiH(CH2CH)I3*": 2, "TiI3* + C2H4*": 1}, "formation_energy_eV": {"reaction": "Ti(solid) + 2 CH4(g) + 3 HI(g) → Ti(C2H4)I3* + 3.5 H2(g)", "rev-vdW-DF2": -3.75, "r²SCAN+rVV10": -3.93, "optB88-vdW": -3.99, "RPBE": -1.96, "range": "2.03 eV, 60% of their mean size (0.24 eV without RPBE)", "signs": "agree"}, "in_rev-vdW-DF2": {"bonded": "Ti to 4 Al and 1 Ti; C to 1 Al (×2); I to 1 Al (×3)", "bonds_to_the_slab_Å": {"Ti1–Al(s)": [2.7, 2.96, 2.97, 3.1], "Ti1–Ti(s)": [2.77], "C2–Al(s)": [2.05], "C5–Al(s)": [2.12], "I8–Al(s)": [2.71], "I9–Al(s)": [2.74], "I10–Al(s)": [2.78]}, "own_bonds_Å": {"Ti1–C5": 2.39, "C2–C5": 1.53, "Ti1–I8": 2.95, "Ti1–I9": 2.85, "Ti1–I10": 2.87}, "bader_charge_e": -2.08, "bader_charges_e": {"Ti1": 1.11, "C2": -0.62, "C5": -0.68, "I8": -0.66, "I9": -0.62, "I10": -0.6}, "work_function_eV": {"clean": 4.29, "with_it": 4.53}, "d_band_centre_of_the_bonded_atoms_when_clean_eV": 1.13, "largest_move_of_a_slab_atom_Å": 0.17, "poses_and_their_eV_above_it_on_the_structures_mesh": [["Ti to 4 Al and 1 Ti; C to 1 Al (×2); I to 1 Al (×3)", 0.0], ["Ti to 4 Al and 1 Ti; C to 1 Al (×2); I to 1 Al (×3)", 0.42]], "structure_Å": "Ti1 0.00 0.00 1.57; C2 -1.62 3.14 2.00; H3 -0.61 3.51 2.27; H4 -2.35 3.62 2.68; C5 -1.68 1.62 2.11; H6 -2.70 1.29 2.37; H7 -1.08 1.25 2.98; I8 1.88 -1.89 2.82; I9 -1.92 -1.72 2.80; I10 1.83 1.89 2.71; Ti(s) 0.17 -0.22 -1.19; Al(s) 2.22 -1.62 0.15; Al(s) -1.96 -1.65 0.07; Al(s) 2.26 1.17 0.05; Al(s) -1.95 1.12 0.07; Al(s) -1.92 4.00 0.17"}, "doubts": ["Some of these results are doubtful; see the notes after them."], "notes_on_the_results": {"doubts": ["In DFT 1 of its 4 starts didn't stay whole, and the lowest of those became Ti(C2H4)I2* + I*, so this minimum may be a high and short-lived one, whose energy is no guide to how strongly the face binds it."]}, "run_times": ["a search for a fragment's poses with the learned potential PET-MAD (94 atoms): 1,251 s on 16 vCPUs (Intel Xeon).", "relaxations with a learned potential, and not DFT (94 atoms): 42 s on one shared H100.", "rev-vdW-DF2 relaxation of a slab, 5 runs (84 to 94 atoms): 24 to 1,360 s each on 16 vCPUs (AMD EPYC, Intel Xeon).", "rev-vdW-DF2 single point on a slab, with a search for lower electronic states, 3 runs (84 to 94 atoms): 22 to 297 s each on 16 vCPUs (AMD EPYC).", "r²SCAN+rVV10 single point on a slab, with a search for lower electronic states, 2 runs (84 to 94 atoms): 85 to 132 s each on 16 vCPUs (AMD EPYC).", "optB88-vdW single point on a slab, with a search for lower electronic states, 2 runs (84 to 94 atoms): 35 to 49 s each on 16 vCPUs (AMD EPYC).", "RPBE single point on a slab, with a search for lower electronic states, 2 runs (84 to 94 atoms): 26 to 64 s each on 16 vCPUs (AMD EPYC, Intel Xeon).", "rev-vdW-DF2 force constants of an adsorbate by finite differences in the DFT code, 2 runs (94 atoms): 393 to 400 s each on 16 vCPUs (AMD EPYC)."]}